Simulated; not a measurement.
{"formula": "C14N4Cl4F6", "space_group": "P-1", "property": "orbital make-up of the electronic states", "method": {"name": "r²SCAN+rVV10, with Löwdin's projections of the states", "program": "our DFT code", "known_error": "In our tests on 61 crystals, our DFT code and VASP agreed within 0.05 eV on a centre and 1 point on a share nine times in ten, but another choice of orbitals often changes a share by 10 to 60% of itself, and typically moves a centre by 0.1 eV, or by 0.3 for an early metal's d and 0.7 for a metal's p."}, "notes": ["Our DFT code projects the states on free atoms' orbitals, made orthogonal by Löwdin's method, and our own script averages over energy, so counts and shares are approximate.", "A shell's centre is the mean energy of the middle 80% of its filled states, over all its element's atoms, and its marks are the means around their 10% and 90% points. Its count includes its share of the bonds, so a formally empty shell has one too.", "What a shell has below the lowest energy that is counted, as in the 2s bands of N, O and F, is left out, so its count can be short.", "Energies are from the valence-band top, and states are counted down to −12 eV. A shell may have gaps between its marks, so its centre is a mean and needn't be a level. Weight in a distant band can pull a mark far out, and the centre too.", "The shares of the highest filled and the lowest empty state are means over any states that are degenerate with them. Those within 0.3 eV can differ, since a flatter band nearby can outweigh that state.", "The rest of the states lies in shells that aren't named, such as most elements' outer s, or in no orbital, as between the atoms.", "The remaining notes are on the crystal's structure and ground state.", "In a crystal of molecules, the gap in r²SCAN+rVV10 was typically 35 to 45% narrower than by G₀W₀ in our tests."], "structure": {"cell": {"a": 4.934, "b": 7.949, "c": 9.805, "alpha": 80.75, "beta": 83.27, "gamma": 77.14}, "sites": [["C", "2i", 0.0097, 0.4457, 0.4496], ["C", "2i", 0.0465, 0.2407, 0.2597], ["C", "2i", 0.06, 0.1319, 0.1436], ["C", "2i", 0.144, 0.6874, 0.5316], ["C", "2i", 0.1851, 0.4646, 0.3263], ["C", "2i", 0.3226, 0.7079, 0.4054], ["C", "2i", 0.3441, 0.5999, 0.3062], ["N", "2i", 0.1258, 0.7904, 0.629], ["N", "2i", 0.2038, 0.3595, 0.2308], ["Cl", "2i", 0.4419, 0.3798, 0.8415], ["Cl", "2i", 0.4908, 0.1323, 0.6169], ["F", "2i", 0.037, 0.0133, 0.8125], ["F", "2i", 0.0962, 0.774, 0.957], ["F", "2i", 0.3204, 0.0867, 0.0873]], "relaxed_in": "r²SCAN+rVV10", "starting_structure": "a measured one from the Crystallography Open Database"}, "values": {"filled_shells": {"C 2p": {"electrons_per_atom": 2.2, "centre_eV": -5.55, "lower_mark_eV": -9.6, "upper_mark_eV": -1.2}, "N 2p": {"electrons_per_atom": 3.5, "centre_eV": -3.36, "lower_mark_eV": -8.7, "upper_mark_eV": -0.4}, "Cl 3p": {"electrons_per_atom": 5.0, "centre_eV": -2.75, "lower_mark_eV": -6.2, "upper_mark_eV": -0.8}, "F 2p": {"electrons_per_atom": 5.2, "centre_eV": -5.16, "lower_mark_eV": -8.9, "upper_mark_eV": -3.3}}, "shares_within_0.3_eV_of_the_valence_band_top_percent": {"C 2p": 34, "Cl 3p": 31, "N 2p": 30, "the rest": 4}, "shares_within_0.3_eV_of_the_conduction_band_bottom_percent": {"C 2p": 52, "N 2p": 39, "Cl 3p": 7, "the rest": 2}, "shares_of_the_highest_filled_state_percent": {"C 2p": 39, "Cl 3p": 38, "N 2p": 22, "the rest": 1}, "shares_of_the_lowest_empty_state_percent": {"C 2p": 49, "N 2p": 41, "Cl 3p": 7, "the rest": 2}}, "ground_state": {"method": "r²SCAN+rVV10", "program": "our DFT code", "energy_above_hull_meV_per_atom": 135, "magnetic_order": "none"}, "run_times": {"this_property": ["Our DFT code, r²SCAN+rVV10 single point with density of states (28 atoms, 72 k-points, 576-point k-mesh for the density of states): 84 s on 16 vCPUs (AMD EPYC)."]}}